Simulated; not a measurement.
{"formula": "YSn3", "space_group": "Amm2", "property": "relaxed structure and formation energy", "method": {"name": "r²SCAN", "program": "dft", "known_error": "On alloys and other crystals with few anions or none in our tests, it missed measured formation enthalpies by 0.05 eV per atom and volumes by 1.5% on average. Its competing phases and elements may have used one too. Put on one zero, their energies agreed within 0.13 meV per atom in nine of ten, but about one magnetic run in fifty ended in another state."}, "notes": ["A learned potential took the relaxation's first steps, and DFT finished it. No distortion of lower symmetry was looked for, except any that an order of spins or orbitals brings, so the crystal may be unstable against one.", "The values with spin–orbit coupling rest on a further run, with no atom moved. All the others leave it out.", "The hull is built from a list of measured and predicted phases of these elements, in the same method. Most of those were relaxed by a learned potential and then loosely by DFT, which in a few left the potential's cell as it was.", "In our tests the cohesive energies of 22 transition metals missed by 0.4 eV per atom on average, and a compound carries its elements' errors in proportion.", "The states at the Fermi level are averaged over about 0.1 eV.", "A label such as Y1 counts that element's sites, in the structure's order.", "A real form can lie above another if it is made at high pressure or temperature. DFT can also misrank two forms, as r²SCAN puts rutile above anatase, and hcp Co above bcc.", "r²SCAN puts grey tin, the reference for Sn, about 0.1 eV per atom too far below white tin, the metal (against the real difference in Mehl et al., arXiv:2010.07168). So a metal's formation energy can be about 0.1 eV too high for each Sn atom, as our fit to measured intermetallics also finds, with a wide scatter. That changes its energy above the hull only where elemental Sn is a competing phase."], "values": {"formation_energy_eV_per_atom": -0.362, "energy_above_hull_meV_per_atom": 118, "cohesive_energy_eV_per_atom": 3.84, "band_gap_eV": 0.0, "states_at_fermi_level_per_eV_per_atom": 0.45, "unenhanced_sommerfeld_coefficient_mJ_per_K2_per_mol_of_atoms": 1.05, "density_g_per_cm3": 6.84, "volume_Å3_per_atom": 27.01, "magnetic_order": "none", "formation_energy_with_spin_orbit_eV_per_atom": -0.363, "band_gap_with_spin_orbit_eV": 0.0, "states_at_fermi_level_with_spin_orbit_per_eV_per_atom": 0.46, "dimensions_of_bonding": 3, "is_polar": true, "nearest_neighbours_Å": {"Sn–Sn": 2.93, "Y–Sn": 3.12}, "neighbours": {"Y1": "9 Sn at 3.17 to 3.35 Å", "Y2": "12 Sn at 3.12 to 3.49 Å [cuboctahedron]", "Sn1": "6 Sn (4 at 3.12 and 2 at 3.35 Å) and 3 Y (1 at 3.35 and 2 at 3.49 Å)", "Sn2 and Sn6": "6 Sn (4 at 3.12 and 2 at 3.51 to 3.53 Å) and 4 Y at 3.32 to 3.38 Å", "Sn3": "4 Y at 3.12 Å and 8 Sn at 3.23 to 3.53 Å [cuboctahedron]", "Sn4": "1 Sn at 2.93 Å and 4 Y at 3.17 Å", "Sn5": "7 Sn (1 at 2.93, 4 at 3.12 and 2 at 3.23 Å) and 2 Y at 3.37 Å"}, "lowest_mixture_of_other_formulas": [{"formula": "Y2Sn5", "space_group": "Pmmn", "share_of_atoms": 0.875, "formation_energy_eV_per_atom": -0.549, "structure_is_by_analogy": true}, {"formula": "Sn", "share_of_atoms": 0.125}], "energy_above_that_mixture_meV_per_atom": 118}, "measured": ["Measured on YSn3 (Pm-3m): formation enthalpy -209.2 kJ/mol (calorimetry).", "Measured on YSn3 (Pm-3m): formation enthalpy -209.2 kJ/mol, or -0.5421 eV/atom (calorimetry)."], "structure": {"cell": {"a": 4.415, "b": 4.407, "c": 22.212}, "sites": [["Y", "2a", 0, 0, 0], ["Y", "2b", 0.5, 0, 0.2726], ["Sn", "2a", 0, 0, 0.1509], ["Sn", "2a", 0, 0, 0.3875], ["Sn", "2a", 0, 0, 0.7644], ["Sn", "2b", 0.5, 0, 0.526], ["Sn", "2b", 0.5, 0, 0.6581], ["Sn", "2b", 0.5, 0, 0.8881]], "relaxed_in": "r²SCAN", "before_relaxation": {"source": "a calculated one from the Materials Project", "space_group": "Amm2", "cell": {"a": 4.44, "b": 4.453, "c": 22.275}, "sites": [["Y", "2a", 0, 0, 0], ["Y", "2b", 0.5, 0, 0.2717], ["Sn", "2a", 0, 0, 0.1513], ["Sn", "2a", 0, 0, 0.387], ["Sn", "2a", 0, 0, 0.7624], ["Sn", "2b", 0.5, 0, 0.5182], ["Sn", "2b", 0.5, 0, 0.6535], ["Sn", "2b", 0.5, 0, 0.8882]]}}, "notes_on_the_results": {"notes": ["The formation energy is relative to hcp Y (ferromagnetic in r²SCAN, unlike the real metal; the moments lower it by about 40 meV per atom) and grey Sn.", "Another structure of this formula, one built by analogy with a form of YGe₃, in space group Cmcm, lies 113 meV per atom below the crystal. That structure has a formation energy of −0.475 eV per atom and 26.7 Å³ per atom, and is listed with 8 atoms in its primitive cell. On its own mesh of k-points, that structure's gap is zero in r²SCAN.", "The relaxed crystal is itself among the listed phases, one from the Materials Project, and the Materials Project or the COD lists a sample in its space group.", "No lower state came from starting with parallel or opposed spins."]}, "run_times": {"relaxation_and_ground_state": ["r²SCAN single point, 7 runs (8 atoms): from 12 s (160 k-points, light settings) to 36 s (480 k-points) on 4 vCPUs (AMD EPYC), summing to 2.6 min.", "r²SCAN single point, 4 runs (16 atoms, spin-polarised, light settings): from 15 s (80 k-points) to 33 s (144 k-points) on 16 vCPUs, summing to 78 s.", "r²SCAN relaxation (8 atoms, 243 k-points, 4 steps): 12 s on 16 vCPUs (AMD EPYC).", "r²SCAN single point with band energies (8 atoms, 243 k-points, bands at 198 k-points): 18 s on 16 vCPUs (AMD EPYC).", "r²SCAN single point with density of states (8 atoms, 100 k-points, 800-point k-mesh for the density of states): 11 s on 16 vCPUs (AMD EPYC).", "r²SCAN+SOC single point with density of states (8 atoms, 100 k-points, 800-point k-mesh for the density of states): 42 s on 16 vCPUs (AMD EPYC).", "Together these used 53 vCPU-minutes."]}}